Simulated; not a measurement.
{"formula": "Zr6RuN", "space_group": "P-1", "property": "electric field gradients and quadrupole couplings", "method": {"name": "r²SCAN", "program": "dft", "known_error": "In our tests on 74 crystals, 83 quadrupole couplings of various elements lay typically 10% from the measured ones, and within 25% four times in five, though small ones can be far off."}, "notes": ["The gradients are for atoms at rest. Vzz is the tensor's principal value of largest size. A coupling is the size of eQVzz/h, for the isotope's tabulated quadrupole moment Q (Stone, IAEA, INDC(NDS)-0833, 2021). A site's number counts its element's sites in the structure's order."], "caution": "Some of these results are doubtful; see the notes after them.", "structure": {"cell": {"a": 5.079, "b": 5.749, "c": 5.855, "alpha": 97.48, "beta": 113.6, "gamma": 90.95}, "sites": [["Zr", "2i", 0.1098, 0.6373, 0.2369], ["Zr", "2i", 0.2584, 0.1759, 0.513], ["Zr", "2i", 0.4376, 0.7137, 0.8406], ["Ru", "1a", 0, 0, 0], ["N", "1h", 0.5, 0.5, 0.5]], "relaxed_in": "r²SCAN", "starting_structure": "a calculated one from the Alexandria database"}, "values": {"sites": {"Zr1": {"Vzz_1e21_V_per_m2": -13.6, "asymmetry": 0.54, "isotope": "91Zr", "quadrupole_coupling_size_MHz": 57.9, "highest_NQR_line_MHz": 16.5}, "Zr2": {"Vzz_1e21_V_per_m2": -9.4, "asymmetry": 0.54, "isotope": "91Zr", "quadrupole_coupling_size_MHz": 40.0, "highest_NQR_line_MHz": 11.4}, "Zr3": {"Vzz_1e21_V_per_m2": 2.74, "asymmetry": 0.84, "isotope": "91Zr", "quadrupole_coupling_size_MHz": 11.7, "highest_NQR_line_MHz": 3.17}, "Ru": {"Vzz_1e21_V_per_m2": 13.1, "asymmetry": 0.06, "isotope": "101Ru", "quadrupole_coupling_size_MHz": 146, "highest_NQR_line_MHz": 43.8}, "N": {"Vzz_1e21_V_per_m2": 1.38, "asymmetry": 0.95, "Vzz_axis": "towards a neighbouring Zr", "isotope": "14N", "quadrupole_coupling_size_MHz": 0.681, "highest_NQR_line_MHz": 0.673}}}, "ground_state": {"method": "r²SCAN", "program": "dft", "energy_above_hull_meV_per_atom": 61, "magnetic_order": "none"}, "notes_on_the_results": {"notes": ["By Löwdin's projections, N's p orbital along the axis of Vzz holds 1.38 electrons, and the two across it 1.41 each on average. These counts move charge from anions to cations, so they compare only between sites with like neighbours, and to about 0.03 electron. In our tests an imbalance of under 0.2 electron followed the gradient poorly.", "At Zr1, Zr2, Zr3 and Ru, a coarser mesh of k-points may change the gradient by up to a quarter, or by 0.04 × 10²¹ V/m² where it is small.", "Where the asymmetry is near 1, Vzz's sign and axis say little."]}, "run_times": {"this_property": ["r²SCAN single point with electric field gradients, 2 runs (8 atoms): 38 s (2,688 k-points) and 40 s (1,320 k-points) on 16 vCPUs.", "r²SCAN single point (8 atoms, 640 k-points): 37 s on 16 vCPUs (Intel Xeon).", "Together these used 31 vCPU-minutes."]}}